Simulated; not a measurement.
{"formula": "SrPdCuZn", "space_group": "R3m", "property": "optical response and colour of a metal", "method": {"name": "r²SCAN", "program": "dft", "known_error": "In our tests on 21 metals, its reflectance near 633 nm missed the measured one by 4 percentage points in the median, but by 19 to 28 in copper, TiN and AuAl₂, and in an earlier test by 38 in VN."}, "notes": ["The spectrum is that of independent particles, without local fields or spin–orbit coupling. The free electrons' damping isn't calculated, but taken as 0.1 eV. The transitions between bands are smeared by 0.1 eV, and their lifetimes, which would smooth peaks and dips, are left out.", "A reflectance is a flat surface's at normal incidence, and the colour is that of its mirror reflection in daylight. They and ε are means over polarisations. The film is free-standing and has that mean ε, and the sunlight is AM1.5G. The sphere is far smaller than the wavelength, and a value for a range is a mean over photon energy.", "r²SCAN puts the filled d bands of Cu too high, so any transitions from them begin too low, in a true metal by some tenths of an eV.", "The lowest plasmon is taken as the first energy at which ε₁ rises through zero with an ε₂ under 2, or under 5 if that zero is sharp. The strongest peak of energy loss can lie far higher."], "values": {"unscreened_plasma_energy_of_free_electrons_eV": 5.46, "least_unscreened_plasma_energy_over_polarisations_eV": 3.08, "polarisation_of_plasmon_and_onset": "across c", "lowest_plasmon_eV": 6.87, "interband_onset_eV": null, "reflectance_percent": {"450 nm": 51, "550 nm": 53, "633 nm": 61, "650 nm": 64}, "permittivity_at_633_nm": {"ε1": -6.3, "ε2": 4.9}, "interband_ε2": {"0.5 eV": 81, "0.75 eV": 49, "1 eV": 18, "1.25 eV": 8.9, "1.5 eV": 5.6, "2 eV": 4.8, "3 eV": 5.2, "5 eV": 3.2}, "plasmonic_quality_−ε1/ε2_at_633_nm": 1.3, "colour_CIELAB": {"L*": 79, "a*": 3, "b*": 4, "C*": 5}, "sunlight_absorbed_by_an_opaque_piece_percent": 32, "daylight_through_a_10_nm_film_percent": 52, "width_of_hyperbolic_range_eV": 0.0, "absorption_of_a_small_sphere_in_water_um2_per_um3": {"400 to 700 nm": 30, "700 to 1350 nm": 6.2}, "mean_interband_ε2_from_800_to_2500_nm": 27}, "structure": {"cell": {"a": 4.334, "c": 15.805}, "sites": [["Sr", "3a", 0, 0, 0], ["Pd", "3a", 0, 0, 0.1936], ["Cu", "3a", 0, 0, 0.8099], ["Zn", "3a", 0, 0, 0.5016]], "relaxed_in": "r²SCAN", "starting_structure": "a calculated one from the Alexandria database"}, "ground_state": {"method": "r²SCAN", "program": "dft", "energy_above_hull_meV_per_atom": 23, "magnetic_order": "none"}, "notes_on_the_results": {"notes": ["The free electrons' plasma energy is 5.46 eV (6.3 across c and 3.1 along c). The plasmon is given for light polarised across c, where the crystal conducts best. With the transitions between bands, the lowest plasmon lies at 6.87 eV, where that polarisation's ε₁ rises through zero and ε₂, with the free electrons' part, is 1.3. By axis, the lowest plasmons are: 6.87 eV across c and 7.29 eV (a zero at 0.59 eV is too damped) along c.", "Up to 8 eV, the mean ε₂ of the transitions between bands has a local peak of 7.2 at 2.6 eV. For light polarised across c, the ε₂ of the transitions between bands is already over 1 at 0.3 eV, the lowest energy that is looked at, so no onset is given. A clear window, in which it stays under 1 just above the plasmon, is looked for only where the plasmon lies under 5 eV.", "At 633 nm, by axis, ε is −10 + 4.8i across c and 1.7 + 5.1i along c. Depending on the polarisation, it reflects 79% across c and 26% along c, a contrast of 53 points.", "Between 0.5 and 5 eV, a small sphere of it in water absorbs with its most prominent peak at 4.76 eV, where its cross-section for each volume is 114 μm² per μm³ and ε is −1.8 + 2.6i for the polarisation that absorbs most. The sphere's plasmon needs ε₁ near −3.5 and a small ε₂.", "From 1.80 eV to 4.66 eV, ε₁ is negative for one polarisation and positive for another, and that is the widest of several such stretches. But to count as hyperbolic it has to be larger in size than ε₂ in both, and no such range is 0.05 eV wide. Within that stretch it comes nearest at 2.17 eV, where ε is −7.5 + 6.0i across c and 3.8 + 6.1i along c."]}, "run_times": {"this_property": ["r²SCAN single point with independent-particle optics (4 atoms, 700 k-points, 175-point k-mesh for the optics, 66 bands, k·p interpolation between the k-points): 40 s on 4 vCPUs (AMD EPYC)."]}}